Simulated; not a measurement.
{"formula": "CaCd4F10", "space_group": "I4/mmm", "property": "refractive index and optical absorption", "method": {"name": "r²SCAN by independent particles, moved to HSE06's gap, without excitons, local fields, phonons or spin–orbit coupling", "program": "dft", "known_error": "In our tests on 54 crystals with direct gaps over 1.2 eV, it missed the refractive index measured below the gap by 3% on average, while Abbe numbers were about a quarter too high, and absorption near the edge was often only half the measured."}, "notes": ["The onsets rest on HSE06's gap, which is too narrow in such halides, and leave out excitons, which lower a real edge and so take back part of that error. In our tests on five, that gap lay from 1.5 eV under the measured edge of absorption to 0.3 above it.", "The remaining notes are on the crystal's structure and ground state.", "The gap of a halide in r²SCAN is typically 25 to 35% too narrow, by our tests."], "values": {"refractive_index_at_long_wavelengths": 1.56, "electronic_permittivity": 2.45, "refractive_index_at_589_nm": 1.58, "birefringence_at_long_wavelengths": 0.0, "birefringence_at_589_nm": 0.0, "abbe_number": 70, "onset_of_direct_absorption_at_1_per_μm_eV": 6.22, "onset_above_band_gap_eV": 0.73, "onset_of_direct_absorption_at_10_per_μm_eV": 6.63, "direct_absorption_at_589_nm_per_μm": 0, "efficiency_of_an_ideal_solar_cell_0.5_μm_thick_by_direct_absorption_percent": 0.0}, "structure": {"cell": {"a": 3.818, "c": 26.994}, "sites": [["Ca", "2a", 0, 0, 0], ["Cd", "4e", 0, 0, 0.2002], ["Cd", "4e", 0, 0, 0.3994], ["F", "4d", 0, 0.5, 0.25], ["F", "8g", 0, 0.5, 0.0504], ["F", "8g", 0, 0.5, 0.1503]], "relaxed_in": "r²SCAN", "starting_structure": "a calculated one from the Alexandria database"}, "ground_state": {"method": "r²SCAN", "program": "dft", "energy_above_hull_meV_per_atom": 1, "magnetic_order": "none"}, "notes_on_the_results": {"notes": ["Every transition is moved up by 1.41 eV, which makes the least direct gap 5.66 eV, as in HSE06. The band gap in HSE06 is 5.49 eV, and without phonons nothing is absorbed between the two.", "The transition across r²SCAN's least direct gap, at Γ, is forbidden or nearly so: its Kane energy 2|p|²/m is under 0.01 eV. The first transition at that point whose mean Kane energy is 1 eV or more lies 0.75 eV higher.", "Direct absorption that is under 1 per μm, but can still matter in a thick piece, begins at the least direct gap of 5.66 eV.", "The polarisations' onsets lie close together: their spread, from where one reaches 1 per μm to where all do, is 0.06 eV.", "Up to 13 eV, the mean ε₂, smoothed by 0.1 eV, has peaks of 1.1 at 9.8 eV and 2.5 at 12.5 eV."]}, "run_times": {"this_property": ["HSE06 single point with band energies (15 atoms, 25 k-points, bands at 5 k-points): 26 s on 16 vCPUs (Intel Xeon).", "r²SCAN single point with independent-particle optics (15 atoms, 128 k-points, 64-point k-mesh for the optics, 129 bands, k·p interpolation between the k-points): 84 s on 4 vCPUs (Intel Xeon).", "r²SCAN single point with independent-particle optics (15 atoms, 128 k-points, 1 k-point for the optics, 31 empty bands): 24 s on 4 vCPUs (Intel Xeon).", "Together these used 14 vCPU-minutes."]}}